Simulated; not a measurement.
{"formula": "TaVC", "space_group": "P3m1", "property": "Bader charges", "method": {"name": "r²SCAN, with Bader's analysis of the density", "program": "our DFT code", "known_error": "In our tests on over 100 crystals, our DFT code's and VASP's mean charges of an element differed by 0.01 e in the median, and by about 0.3 e at most, in perchlorates, where our DFT code's match a calculation with all the electrons."}, "notes": ["A Bader charge is not an oxidation state: in a salt it's usually smaller, and in an alloy it also counts how the atoms share the space.", "Our own script averages the atoms' charges, and gives any maximum of the density on a bond between two like atoms of a non-metal or metalloid to those atoms.", "Electrons between the atoms, as in an electride, count as an atom's unless the density has a maximum there.", "The values leave out spin–orbit coupling."], "structure": {"cell": {"a": 3.01, "c": 4.723}, "sites": [["Ta", "1a", 0, 0, 0], ["V", "1b", "1/3", "2/3", 0.4948], ["C", "1c", "2/3", "1/3", 0.7241]], "relaxed_in": "r²SCAN", "starting_structure": "a calculated one from the Alexandria database"}, "values": {"mean_charges_e": {"Ta": 0.92, "V": 0.97, "C": -1.88}, "mean_basin_volumes_Å3": {"Ta": 15.3, "V": 10.9, "C": 10.9}}, "ground_state": {"method": "r²SCAN", "program": "our DFT code", "energy_above_hull_meV_per_atom": 58, "magnetic_order": "none"}, "run_times": {"this_property": ["Our DFT code, r²SCAN single point with Bader charges (3 atoms, 6,776 k-points): 29 s on 4 vCPUs (AMD EPYC)."]}}